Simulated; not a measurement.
{"formula": "HfGeO4", "space_group": "I4_1/a", "property": "point defect", "of": {"defect": "interstitial Ge"}, "method": {"name": "HSE06 supercell at one k-point, with the atoms relaxed from where r²SCAN left them after a search in PBEsol, and corrected for its size, with r²SCAN's changes of energy in a larger supercell of 192 atoms", "program": "VASP 6.6.1, with our DFT code for the band gap and the permittivities, and pydefect 0.10.1 for the correction", "known_error": "This sort of defect wasn't checked systematically, but donors' levels deeper than 0.1 eV were 0.3 eV from measured ones on average, and anion vacancies' 0.5 eV; those tests had no larger supercell and no relaxation in the hybrid."}, "notes": ["Charges from +4 to −2 were calculated, in a supercell of 96 atoms whose images lie 9.7 Å apart. There, at one mean-value k-point, away from Γ, VASP relaxed 30 defect structures with PBEsol, and then, with r²SCAN, the best at each charge that the defect held. A relaxation stops, often at its first step in the second functional, once it is predicted to gain under 4 meV more in the first or 8 meV in the second, and that gain is counted. One that runs out of steps may have up to 50 meV left. The size correction (after Kumagai and Oba) uses a static permittivity of 13.9 to 17.3 by axis.", "Each charge's spin was chosen at a k-point that splits degenerate levels, and in PBEsol unless another came close there, so a higher one may be the true one. Only its likeliest places were calculated, so a lower one may have been missed. Only the nearest neighbours are listed, so longer bonds may be left out.", "The remaining notes are on the crystal's structure and ground state.", "The gap in r²SCAN is typically 20 to 30% too narrow, by our tests."], "caution": "Some of these results are doubtful; see the notes after them.", "structure": {"origin_choice": 2, "cell": {"a": 4.854, "c": 10.52}, "sites": [["Hf", "4a", 0, 0.25, 0.125], ["Ge", "4b", 0, 0.25, 0.625], ["O", "16f", 0.1725, 0.0183, 0.2933]], "relaxed_in": "r²SCAN", "starting_structure": "a measured one from the Crystallography Open Database"}, "values": {"host_band_gap_eV": 6.24, "stable_charges": [4, 2, 0, -2], "further_charges_may_be_stable": true, "transition_levels": [{"charges": "+4/+2", "above_valence_band_eV": 3.53, "below_conduction_band_eV": 2.71}, {"charges": "+2/0", "above_valence_band_eV": 4.04, "below_conduction_band_eV": 2.2}, {"charges": "0/-2", "above_valence_band_eV": 4.51, "below_conduction_band_eV": 1.73}]}, "ground_state": {"method": "r²SCAN", "program": "our DFT code", "energy_above_hull_meV_per_atom": 0, "magnetic_order": "none"}, "notes_on_the_results": {"notes": ["VASP then relaxed the perfect cell and seven of the defect's structures in HSE06, on the same lattice. The perfect cell's atoms hardly moved. The valence-band top is the perfect cell's highest level, moved by r²SCAN's step from its k-point to the true top. The gap of 6.24 eV is HSE06's by our DFT code on r²SCAN's structure, plus the 0.03 eV by which relaxing widened it at the cell's k-point. These values leave out spin–orbit coupling, which hardly changes the ground state's gap.", "With r²SCAN, VASP also relaxed the states that are stable or nearly so in a larger supercell, of 192 atoms whose images lie 13.7 Å apart, and corrected them likewise. That changed their energies by +0.26 eV at +4, +0.29 eV at +3, +0.05 eV at +2, −0.05 eV at +1, −0.23 eV at 0, −0.43 eV at −1 and −0.51 eV at −2. HSE06 wasn't run in that cell, and its energies at those charges are given the same changes. A still larger cell might move a level by up to as much again, either way.", "As the Fermi level rises through the gap, the defect's charge goes from +4 to +2, then 0, then −2. (+4/+2) lies 3.53 eV above the valence-band top and 2.71 eV below the conduction-band bottom. It takes more than one electron at once (negative U), and there the charge +3 lies 0.81 eV higher. (+2/0) lies 4.04 eV above the valence-band top and 2.20 eV below the conduction-band bottom. It takes more than one electron at once, but there the charge +1 lies 0.09 eV higher, so near that a negative U isn't shown. (0/−2) lies 4.51 eV above the valence-band top and 1.73 eV below the conduction-band bottom. It takes more than one electron at once (negative U), and there the charge −1 lies 0.12 eV higher.", "Counting from the valence-band top, the study from r²SCAN's energies, in HSE06's gap of 6.21 eV on r²SCAN's structure, has (+4/+2) at 3.50 eV; (+2/0) at 3.98 eV; (0/−2) at 4.47 eV.", "At a charge of +2, it has 5 O at 1.81 to 2.18 Å, and one Ge atom has moved 0.7 Å away from it. At a charge of 0, it has 4 O at 1.96 to 2.38 Å and 1 Ge at 2.22 Å, and one Ge atom has moved 0.8 Å away from it. At a charge of +4, it has 6 O at 1.83 to 1.91 Å, and one Ge atom has moved 0.7 Å away from it. At a charge of −2, it has 2 O at 1.92 to 2.06 Å and 2 Ge at 2.24 Å.", "The defect's own relaxation in HSE06 gained 0.02 eV at +4, 0.04 eV at +3, 0.03 eV at +2, 0.02 eV at +1, 0.02 eV at 0, 0.03 eV at −1 and 0.02 eV at −2.", "The following capture's numbers are only for information, and aren't settled, since one of its two states isn't counted as stable. At a charge of 0 the defect can capture a hole from the valence-band top, which frees 3.96 eV. The atoms then move, by 4.4 amu^½ Å in mass-weighted distance, and give 1.73 eV to phonons, so the emission peaks at 2.23 eV. Of that relaxation, 0.35 eV is the correction for the cell's size, mostly for the ions' polarisation beyond it. The motion and its forces are only those within the cell. By the forces that set off that motion, the phonons' mean energy is 49 meV, and so the Huang–Rhys factor is 35. That makes the band 0.69 eV wide at half its height in the cold, and 0.80 eV at 300 K. The two states' parabolas cross 0.72 eV up, which is the classical barrier to capture without light. Any error in HSE06's gap passes into these energies. This capture is at the level (+1/0), 3.96 eV above the valence-band top and 2.29 eV below the conduction-band bottom. That isn't among the levels above, since the state at a charge of +1 misses being stable by 0.09 eV where it comes nearest. In that state, with one unpaired electron and 42% of the atoms' spin on one Ge, it has 4 O at 1.91 to 2.06 Å and 1 Ge at 2.20 Å, and one Ge atom has moved 0.9 Å away from it.", "HSE06 often makes so wide a gap too narrow, by a few tenths of an eV or, in the widest, by over 2 eV, so levels may lie further from one edge or both than is given, and one just inside the true gap may be missed."]}, "run_times": {"this_property": ["Our DFT code, r²SCAN single point (12 atoms, 75 k-points): 5 s on 4 vCPUs (Intel Xeon 6975P-C).", "Our DFT code, HSE06 single point with band energies (12 atoms, 4×4×4 k-mesh, bands at 2 k-points): 31 s on 16 vCPUs (AMD EPYC).", "Our DFT code, r²SCAN single point with band energies (12 atoms, 147 k-points, bands at 4 k-points): 5 s on 4 vCPUs (Intel Xeon 6975P-C).", "Our DFT code, r²SCAN DFPT Γ-point phonons, permittivity and Born charges with their ground state (12 atoms, 75 k-points, further k-points of its own for the field's response): 48 s on 4 vCPUs (Intel Xeon 6975P-C).", "pydefect, finite-size charge corrections, 44 runs: 2 to 4 s each on 4 vCPUs, summing to 1.9 min.", "Its runs, timed or not, include those on the perfect crystal, and the semilocal search for the defect's structures."]}}